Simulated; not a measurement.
{"formula": "TiAg3Au12", "space_group": "P4/mmm", "property": "Mössbauer parameters", "of": {"nucleus": "197Au"}, "method": {"name": "r²SCAN", "program": "dft", "known_error": "Those of linear gold(I) were 11 to 38% too small, and those of square-planar gold(III) up to 1.9 mm/s off, most of all where the measured one is near zero. These runs use the DFT code's usual PAW data, as the ground state did."}, "notes": ["The hyperfine field rests on the calculated magnetic order, leaves out its orbital and dipolar parts, which can be as large, and isn't given as a value. It has hardly been tested at this nucleus, and may be several times off.", "Spin–orbit coupling is left out, which can move the gradients at and beside Au. In our tests it moved some heavy elements' by next to nothing, and Bi's in Bi₂Se₃ by over half.", "The gradients are those of the magnetic state, whose order, uneven filling of the orbitals or slight distortion can give a site a gradient or an asymmetry that the structure's symmetry forbids.", "The remaining notes are on the crystal's structure and ground state.", "r²SCAN can give a metal moments that are too large, or that the real one lacks, and can choose the wrong order."], "caution": "Some of these results are doubtful; see the notes after them.", "values": {"sites": {"Au1": {"isomer_shift_mm_per_s": null, "quadrupole_splitting_mm_per_s": -0.08, "Vzz_1e21_V_per_m2": -0.72, "asymmetry": 0, "Vzz_axis": "along c", "contact_hyperfine_field_T": null}, "Au2": {"isomer_shift_mm_per_s": null, "quadrupole_splitting_mm_per_s": -0.33, "Vzz_1e21_V_per_m2": -3.15, "asymmetry": 0, "Vzz_axis": "along c", "contact_hyperfine_field_T": null}, "Au3": {"isomer_shift_mm_per_s": null, "quadrupole_splitting_mm_per_s": -0.31, "Vzz_1e21_V_per_m2": -2.97, "asymmetry": 0, "Vzz_axis": "along c", "contact_hyperfine_field_T": null}, "Au4": {"isomer_shift_mm_per_s": null, "quadrupole_splitting_mm_per_s": -0.52, "Vzz_1e21_V_per_m2": -4.78, "asymmetry": 0.46, "Vzz_axis": "at right angles to c", "contact_hyperfine_field_T": null}, "Au5": {"isomer_shift_mm_per_s": null, "quadrupole_splitting_mm_per_s": -0.37, "Vzz_1e21_V_per_m2": -3.46, "asymmetry": 0.07, "Vzz_axis": "at right angles to c", "contact_hyperfine_field_T": null}}}, "structure": {"cell": {"a": 4.112, "c": 16.455}, "sites": [["Ti", "1a", 0, 0, 0], ["Ag", "1b", 0, 0, 0.5], ["Ag", "2g", 0, 0, 0.2496], ["Au", "1c", 0.5, 0.5, 0], ["Au", "1d", 0.5, 0.5, 0.5], ["Au", "2h", 0.5, 0.5, 0.2492], ["Au", "4i", 0, 0.5, 0.1218], ["Au", "4i", 0, 0.5, 0.3746]], "relaxed_in": "r²SCAN", "starting_structure": "a calculated one from the Alexandria database"}, "ground_state": {"method": "r²SCAN", "program": "dft", "energy_above_hull_meV_per_atom": 35, "magnetic_order": "antiferromagnetic"}, "notes_on_the_results": {"notes": ["The parameters are for atoms at rest. Velocities are for the γ ray of 77.3 keV. The splitting has the sign of eQVzz, for the ground level's tabulated quadrupole moment Q of +547 mb (Stone, IAEA, INDC(NDS)-0833, 2021). A site's number counts its element's sites in the structure's order.", "At Au1 the isomer shift comes out as +1.52 mm/s.", "At Au1, a coarser mesh of k-points changes the quadrupole splitting by 0.01 mm/s.", "At Au1 the calculation gives a contact hyperfine field of zero.", "At Au2 the isomer shift comes out as −0.13 mm/s.", "At Au2, a coarser mesh of k-points changes the quadrupole splitting by 0.05 mm/s.", "At Au2 the calculation gives a contact hyperfine field of zero.", "At Au3 the isomer shift comes out as −0.09 mm/s.", "At Au3 the calculation gives a contact hyperfine field of zero.", "At Au4 the isomer shift comes out as +1.21 mm/s.", "At Au4, a coarser mesh of k-points changes the quadrupole splitting by 0.05 mm/s.", "At Au4 the calculation gives a contact hyperfine field of zero.", "At Au5 the isomer shift comes out as −0.20 mm/s.", "At Au5, a coarser mesh of k-points changes the quadrupole splitting by 0.05 mm/s.", "At Au5 the calculation gives a contact hyperfine field of zero.", "By Löwdin's projections in the DFT code, Au2's d orbitals hold 9.79 electrons, and dxy + dx²−y² − (dxz + dyz)/2 − dz² is +0.01, with z along the axis of Vzz; Au4's d orbitals hold 9.72 electrons, and dxy + dx²−y² − (dxz + dyz)/2 − dz² is −0.02, with z along the axis of Vzz; Au5's d orbitals hold 9.79 electrons, and dxy + dx²−y² − (dxz + dyz)/2 − dz² is +0.01, with z along the axis of Vzz. These counts move charge from anions to cations, so they compare only between sites with like neighbours, and to about 0.03 electron. A positive imbalance makes Vzz more positive, but uneven p orbitals, which aren't counted, often outweigh it.", "The isomer shift is against a source in Pt, from the density at the nucleus by a straight line that is fitted to the measured shifts of 12 sites. It misses those by nearly a fifth of their range, so the shift isn't given as a value."]}, "run_times": {"this_property": ["r²SCAN single point with electric field gradients (32 atoms, 196 k-points, spin-polarised): 2.6 min on 16 vCPUs (Intel Xeon).", "r²SCAN single point with electric field gradients on a coarser k-mesh as a check (32 atoms, 100 k-points, spin-polarised): 2.2 min on 16 vCPUs (Intel Xeon).", "r²SCAN single point, with its SCF unconverged (32 atoms, 384 k-points, spin-polarised): 29 min on 16 vCPUs (Intel Xeon).", "r²SCAN single point (32 atoms, 384 k-points, spin-polarised): 60 min on 32 vCPUs (Intel Xeon).", "Together these used 41 vCPU-hours."]}}